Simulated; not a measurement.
{"formula": "LaNi2Ge2", "space_group": "I4/mmm", "property": "electron–phonon coupling and superconductivity", "method": {"name": "An attempt at harmonic phonons and their coupling to the electrons by linear response in r²SCAN, without spin–orbit coupling, and then at the isotropic Eliashberg equations, with an assumed μ* of 0.13, the conventional value (arXiv:cond-mat/9604124), which we take at the phonons' root mean square energy", "program": "dft", "known_error": "In our tests, several metals that have been made had an imaginary phonon in PBEsol, and of the 48 that didn't, three had one in r²SCAN."}, "notes": ["The DFT code relaxed the crystal again in r²SCAN, where its volume is the same. Linear response gave its harmonic phonons and their coupling to the electrons, on a mesh that stands for a supercell 15 Å wide. The electrons' smearing of 0.4 eV, with which the phonons were calculated, can hide a weak charge-density wave. For the sums over the Fermi surface, the phonons and their coupling were interpolated onto a much denser mesh.", "Spin fluctuations are left out, and if they are strong here they would lower the transition, or remove it.", "In our test, V and two compounds of Ni got three to five times their measured transitions, and other crystals that are rich in V, Cr or Ni may too."], "caution": "Some of these results are doubtful; see the notes after them.", "structure": {"cell": {"a": 4.18, "c": 9.919}, "sites": [["La", "2a", 0, 0, 0], ["Ni", "4d", 0, 0.5, 0.25], ["Ge", "4e", 0, 0, 0.3637]], "relaxed_in": "r²SCAN", "starting_structure": "a calculated one from the Materials Project"}, "values": {"electron_phonon_coupling_lambda": null, "superconducting_temperature_K": null}, "measured": ["The measured Sommerfeld coefficient is 12.4 mJ/K² per mole of formula units, from 2.93 to 6.41 K, from the heat capacity, on a polycrystal (Goetsch et al., arXiv:1112.1864, 2011).", "A measured coefficient includes the enhancement of the electrons' mass by phonons and by spin fluctuations."], "ground_state": {"method": "r²SCAN", "program": "dft", "energy_above_hull_meV_per_atom": 0, "magnetic_order": "none"}, "notes_on_the_results": {"notes": ["No value is given. Its phonons are real at the calculated wavevectors but come out imaginary between them, as they do in a crystal that is nearly unstable, or on a mesh that is too coarse. One such is 1.3i meV, at q = (0, 0, 0.22) in the reciprocal axes of the cell that is given, which may be a real instability or the interpolation's fault. There were 3 runs, in which the phonons' mesh, the k-points and the Fermi surface's mesh stood for supercells of the following widths. At 12, 36 and 95 Å, some phonons came out imaginary between the calculated wavevectors. At 15, 31 and 93 Å, some phonons came out imaginary between the calculated wavevectors, and λ was 1.21. At 21, 42 and 126 Å, some phonons came out imaginary between the calculated wavevectors. No larger mesh was tried, by our limits on a calculation's memory and time. The last run that gave numbers is the one at 15, 31 and 93 Å.", "The run's numbers follow all the same. They may be far off.", "Coupling: λ = 1.21, with 0.79 states per eV per atom at r²SCAN's Fermi level. The phonons that couple have a logarithmic mean of 5.9 meV and a root mean square of 10.9 meV, so λ⟨ω²⟩ = 143 meV². That product goes inversely as the mass of the atoms that move, so it weighs light atoms most, and compares the strength of scattering only between crystals of like masses. The highest phonon is 29.3 meV.", "Phonons under 5.8 meV give half of λ. By wavevector, the 22% of the zone that couples most strongly gives half. The three lowest of the 15 branches give 73%. By the atoms that move, La gives 0.16, Ni gives 0.59 and Ge gives 0.46.", "Transition: the isotropic Eliashberg equations give 5.5 K with an assumed repulsion of μ* = 0.13 at the phonons' root mean square energy, 6.5 K with 0.10 and 4.6 K with 0.16. McMillan's formula gives 5.5 K, and Allen and Dynes's 6.0 K.", "The anisotropic equations, which let the gap vary over the Fermi surface as it can in a clean crystal, and follow the density of states away from the Fermi level, give 5.9 K. At a quarter of that temperature, the middle 90% of the states at the Fermi level have gaps of 0.63 to 1.17 meV, a spread of 55% of their mean.", "The coupling makes the electrons 1 + λ = 2.21 times as heavy, and with that their heat capacity over the temperature is γ = 20.48 mJ/(mol K²) per formula unit. The bands alone give a plasma energy of E = 4.6 eV and a Fermi speed of v = 0.42 × 10⁶ m/s, in the mean over directions. Without defects, the London penetration depth is then ħc√(1 + λ)/E = 63 nm. Mitrović's fit gives a superconducting gap of Δ = 0.958 meV for the isotropic transition, and so a coherence length of ħv/(πΔ(1 + λ)) = 42 nm.", "With an eighth of the points on the mesh for the Fermi surface, λ comes out 8% lower, and the transition 0.5 K lower. That is usually mostly the coarser mesh's own error, and no error bar. The density of states on the mesh for the Fermi surface is 4% below the converged one, so λ is probably about as much too low. The figure that is given for the states at the Fermi level is the converged one, and not the mesh's. These numbers are from the run at 15, 31 and 93 Å. At q = (0.5, 0, 0.5) in the reciprocal axes of the cell that is given, where a distortion would double the primitive cell, the phonons are merely interpolated, so an instability there could be missed. The usual correction of the interpolated phonons, from the Fermi surface's mesh, couldn't be had, so they are interpolated plainly, which can put λ a fifth or more off."]}, "run_times": {"this_property": ["r²SCAN single point, 2 runs (5 atoms): 6 s (128 k-points) and 12 s (1,125 k-points) on 4 vCPUs (AMD EPYC).", "r²SCAN relaxation (5 atoms, 512 k-points, 4 steps): 12 s on 4 vCPUs (AMD EPYC).", "r²SCAN DFPT electron–phonon coupling with its ground state, Boltzmann resistivity and Eliashberg equations, stopped early after an imaginary phonon (5 atoms, 432 k-points, 16-point q-mesh): 44 min on 16 vCPUs (AMD EPYC).", "r²SCAN DFPT electron–phonon coupling with its ground state, Boltzmann resistivity and Eliashberg equations, stopped early after an imaginary phonon (5 atoms, 600 k-points, 75-point q-mesh): 2.6 h on 60 vCPUs (Intel Xeon).", "r²SCAN DFPT electron–phonon coupling with its ground state, Boltzmann resistivity and Eliashberg equations (5 atoms, 256 k-points, 32-point q-mesh, 6,912-point fine k- and q-mesh): 94 min on 60 vCPUs (Intel Xeon).", "Together these used 261 vCPU-hours."]}}